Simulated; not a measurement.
{"formula": "Ca2PtRhO6", "space_group": "C2/m", "property": "lattice thermal conductivity", "of": {"temperature_K": 600}, "method": {"name": "the phonons' Boltzmann equation with three-phonon, four-phonon and isotope scattering but none by spins, and wave-like tunnelling between branches, on forces from r²SCAN", "program": "The DFT code, phono3py 4.13 and FourPhonon 1.3, with our own scripts for the force constants", "known_error": "In our test of r²SCAN near 300 K on 44 crystals that are bonded in three dimensions, it lay typically 13% above single crystals' measured values and 50% above polycrystals', and one in ten was off by a factor of 2. None of those was a metal or a magnet, or held hydrogen."}, "notes": ["The crystal is taken as perfectly ordered, and any mixing of its elements on one kind of site, as in a solid solution, would usually lower the conductivity, and greatly if their masses differ widely.", "The conductivity is a mean over directions, for the perfect lattice as it is at 0 K, whether or not that survives to this temperature.", "The force constants were fitted to the forces in 70 randomly displaced supercells, without the long-range forces of Born charges, for which the crystal's gap in r²SCAN is too narrow.", "The forces are those of the antiferromagnetic state that was calculated, at 0 K. Heat that the spins carry is left out, and so is their scattering of phonons. That scattering would lower the lattice's part, above all where the spins are disordered. In our test at 300 K, MnF₂, MnO and MnTe, and NiO and Fe₂O₃ with a U, came out at 0.7 to 1.4 times their measured conductivities, but Cr₂O₃ at 3.4 times.", "The strongest bonds set the cubic forces' share, which says little of a loosely held atom.", "The carriers' medians are weighted by the heat that each mode carries, and that of the free path needn't be the product of the other two. These medians follow whichever modes still carry the heat, so more scattering can raise them.", "The carriers' speed along a direction is only its part that way, and the figures that name no direction are of the mean.", "Branches are counted from the lowest at each wavevector.", "The phonons' mesh has 1,050 wavevectors, and a listed mode's share of the heat is that of all its equivalent wavevectors together. The modes nearest Γ also stand for the longer waves that the mesh misses, so their shares, and those of the lowest frequencies, depend on the mesh.", "Tunnelling between branches is in the conductivity, and is left out of the shares of the heat and of the medians.", "An element's sites are numbered in the order in which the structure lists them.", "The heat capacity and the diffusivity too are the vibrations' alone.", "Wavevectors q are in the reciprocal axes of the conventional cell.", "The values leave out spin–orbit coupling.", "The remaining notes are on the crystal's structure and ground state.", "The magnetic orders were compared without spin–orbit coupling, which is strong on Rh, and can change which is lowest.", "r²SCAN can choose the wrong magnetic order, or give one to a crystal that really has none."], "caution": "The crystal's structure or ground state is in some doubt; see the notes after the results.", "values": {"conductivity_W_per_m_K": 9.3, "conductivity_by_axis_W_per_m_K": {"a": 5.2, "b": 16, "c": 7.1}, "isotopically_pure_conductivity_W_per_m_K": 9.4, "conductivity_in_100_nm_grains_W_per_m_K": 7.1, "conductivity_by_axis_within_one_100_nm_grain_W_per_m_K": {"a": 3.4, "b": 13, "c": 5.1}, "frequency_below_which_heat_is_carried_in_100_nm_grains_cm-1": {"50%": 124, "90%": 328}, "percent_of_heat_by_the_lowest_three_branches_in_100_nm_grains": 59, "lattice_thermal_diffusivity_mm2_per_s": 2.7, "isochoric_heat_capacity_MJ_per_m3_K": 3.42, "heat_carriers": {"median_free_path_nm": 15, "median_speed_km_per_s": 3.2, "median_lifetime_ps": 4.8, "percent_of_heat_capacity_that_carries_half_the_heat": 2.3}, "heat_carriers_along_the_best_direction": {"median_speed_km_per_s": 2.8, "median_lifetime_ps": 3.9, "percent_of_heat_capacity_that_carries_half_the_heat": 2.9}, "heat_carriers_along_the_worst_direction": {"median_speed_km_per_s": 2.3, "median_lifetime_ps": 9.2, "percent_of_heat_capacity_that_carries_half_the_heat": 0.31}, "frequency_below_which_heat_is_carried_cm-1": {"50%": 104, "90%": 279}, "percent_of_heat_by_frequency_cm-1": {"0 to 50": 19, "50 to 100": 28, "100 to 150": 25, "150 to 200": 9, "200 to 250": 5, "250 to 300": 3, "300 to 350": 2, "350 to 400": 1, "400 to 450": 1, "over 450": 5}, "percent_of_heat_by_branch": {"1": 18, "2": 24, "3": 25, "4": 6, "5": 5, "6": 2, "7 to 30": 20}, "modes_that_carry_the_most_heat": [{"branch": 3, "at": "q = (1/5, 0, 0)", "equivalent_wavevectors": 2, "frequency_cm-1": 38, "speed_km_per_s": 5.6, "lifetime_ps": 62, "percent_of_heat": 2.8}, {"branch": 3, "at": "q = (0, 0, 1/7)", "equivalent_wavevectors": 2, "frequency_cm-1": 46, "speed_km_per_s": 6.9, "lifetime_ps": 40, "percent_of_heat": 2.7}, {"branch": 3, "at": "q = (0, 1/15, 0)", "equivalent_wavevectors": 2, "frequency_cm-1": 50, "speed_km_per_s": 7.0, "lifetime_ps": 28, "percent_of_heat": 2.1}, {"branch": 2, "at": "q = (1/5, 1/15, 0)", "equivalent_wavevectors": 4, "frequency_cm-1": 36, "speed_km_per_s": 3.7, "lifetime_ps": 55, "percent_of_heat": 2.0}, {"branch": 3, "at": "q = (0, 1/15, 1/7)", "equivalent_wavevectors": 4, "frequency_cm-1": 60, "speed_km_per_s": 6.0, "lifetime_ps": 17, "percent_of_heat": 1.6}, {"branch": 2, "at": "q = (0, 1/15, 1/7)", "equivalent_wavevectors": 4, "frequency_cm-1": 42, "speed_km_per_s": 4.4, "lifetime_ps": 31, "percent_of_heat": 1.6}, {"branch": 3, "at": "q = (1/5, 1/15, 0)", "equivalent_wavevectors": 4, "frequency_cm-1": 60, "speed_km_per_s": 6.2, "lifetime_ps": 11, "percent_of_heat": 1.1}, {"branch": 2, "at": "q = (1/5, 0, 1/7)", "equivalent_wavevectors": 2, "frequency_cm-1": 30, "speed_km_per_s": 3.2, "lifetime_ps": 57, "percent_of_heat": 0.7}], "heat_capacity_weighted_anharmonic_linewidth_percent_of_frequency": 1.9, "cubic_forces_at_classical_thermal_displacements_percent_of_harmonic": 20, "four_phonon_percent_of_heat_carrying_phonons_scattering": 7, "tunnelling_percent_of_conductivity": 5}, "structure": {"cell": {"a": 9.874, "b": 3.126, "c": 7.289, "beta": 90.42}, "sites": [["Ca", "4i", 0.2489, 0, 0.2572], ["Pt", "2a", 0, 0, 0], ["Rh", "2c", 0, 0, 0.5], ["O", "4i", 0.0776, 0, 0.7475], ["O", "4i", 0.3703, 0, 0.9554], ["O", "4i", 0.3727, 0, 0.5513]], "relaxed_in": "r²SCAN", "starting_structure": "a calculated one, made by putting other elements into a structure from the Materials Project or the Crystallography Open Database and relaxing it with the learned potential PET-OMat"}, "ground_state": {"method": "r²SCAN", "program": "dft", "energy_above_hull_meV_per_atom": 0, "magnetic_order": "antiferromagnetic"}, "notes_on_the_results": {"notes": ["The conductivity would be 8% higher without four-phonon scattering, and 3% lower in the relaxation-time approximation.", "Our own correction for the longest sound waves, which phono3py's mesh samples poorly, gives 9% of the conductivity.", "The grains' walls are taken to scatter every phonon. The conductivity in grains includes 0.43 W/(m K) of tunnelling, which was calculated again with the walls' scattering added to the modes' widths. The values by axis within one grain include tunnelling.", "Tunnelling isn't calculated again for the mean values without four-phonon scattering and with one isotope of each element, but is held at 0.42 W/(m K).", "By the fitted force constants, the lowest optical mode at Γ is 107 cm⁻¹, moving the atoms mostly along b, with 45% of its kinetic energy on Rh, 38% on Pt and 15% on O; and the lowest mode of the waves that double the cell, at q = (0, 0, 1/2), is 65 cm⁻¹, moving the atoms mostly along b, with 74% of its kinetic energy on Pt and 16% on O (12% on O2). A mode can be low because its atoms are heavy, so these shares needn't show which atom is held most loosely.", "A separate calculation of its harmonic spectrum, by frozen waves, found no imaginary mode at its own wavevectors.", "The remaining notes are on the crystal's structure and ground state.", "Without a U, the gap in r²SCAN of a compound with moments on an open d shell can be several times too narrow."]}, "run_times": {"this_property": ["Drawing of randomly displaced supercells: 2 s on 4 vCPUs (Intel Xeon).", "r²SCAN single point, 74 runs (spin-polarised): from 34 s (60 atoms, 32 k-points) to 5.2 min (100 atoms, 48 k-points) on 16 vCPUs (AMD EPYC), summing to 2.0 h.", "phono3py and FourPhonon, phonon Boltzmann transport with three-phonon scattering and randomly sampled four-phonon processes, after a fit of force constants to given forces (10 atoms, 1,050 three-phonon q-points): 6.9 min on 16 vCPUs (AMD EPYC).", "Together these used 34 vCPU-hours."]}}